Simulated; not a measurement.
{"material": "amorphous HfO₂", "defect": "Lu in place of Hf", "method": "These results are calculated by density functional theory, in the hybrid HSE06 unless a key names another functional. The film is modelled by 6 periodic cells, with no surface, which were chosen from 12 for a low energy and a wide gap. First the learned potential PET-MAD-S 1.6 quenched them from the melt at about 70 K/ps, with springs to keep hot anions from pairing. r²SCAN then aged each by keeping whichever of over 100 local disturbances lowered it, and r²SCAN+rVV10 relaxed it to zero stress. Plain r²SCAN then relaxed its atoms once more. Each site is a random Hf atom of a cell. The film only relaxes about the defect, and isn't melted or annealed with it, so an impurity that was there during growth may be bonded otherwise. Our plane-wave PAW DFT code relaxed each charge at fixed volume and spin, first in r²SCAN (500 eV) from distorted starts and from the neighbouring charges' structures, and then in HSE06 (450 eV) from the best of those, at Γ. Spin–orbit coupling and zero-point motion are left out. Charged cells have Kumagai and Oba's correction, and vertical levels that of Gake et al., both in our own code, with the film's dielectric constants from perturbation theory in r²SCAN, at Γ in one to three of its cells.", "known_error": "In our tests, mostly on vacancies, H and main-group guests in oxides and nitrides, a site's thermodynamic level in HSE06 moved by 0.05 eV in VASP at the same structures (root mean square), by 0.2 in a cell four times as large, and by 0.2 with 60% more starts, which moved a mean of six sites by 0.1. Most hardly moved, and a few by 1 eV or more. Those starts moved HSE06's vertical levels by 0.4 eV, and formation energies in both HSE06 and r²SCAN by 0.2, apart from two sites in Si₃N₄. Where we compared them, HSE06's gaps of such cells lay from about 1.5 eV under measured ones (SiO₂ and AlN) to about 1 over (Nb₂O₅), so whether a level near an edge is in a real film's gap isn't settled.", "check_against_measurements": "In HSE06, eleven vertical levels in amorphous oxides were 0.9 eV from measured absorption, photoemission and detrapping energies (root mean square), which misses our bar of 0.6, though an absorption also has the attraction that these leave out. The error in a change was 1.2 eV, against 2.1 for predicting none. HSE06's thermodynamic levels in two silicate glasses failed against redox potentials in melts: under 80% of pairs were in order, and changes were worse than predicting none. A melt compensates each charge and these cells don't, and the errors follow the defect's charge, by about 1 eV for each unit.", "definitions": "A level is the Fermi level at which two relaxed charges are equal in energy, whatever barrier lies between them. A vertical level keeps the atoms of its first charge, and has no attraction between electron and hole. Each method's edges are its own highest filled and lowest empty levels of the same cell with nothing added. They can be tail states, and they and the film's own traps can lie on the miscoordinated atoms that a fast quench leaves. U is the level at which a charge gains an electron less that at which it loses one. It is given only at sites where every carrier is on or beside the defect, and the spin on the Lu changes in both steps with no bond between anions made or broken, so its mean needn't be the difference of the mean levels. A carrier counts as spread if under about half of it lies in a sphere of 15 atoms' volume. So small a cell can't hold a shallow, hydrogen-like state. A state with no unpaired electron is spin-restricted. Each method has its own state of each charge, which is the lowest that it found, except that one with a spread carrier has to be 0.7 eV lower to count, and one with a carrier trapped elsewhere 0.5 eV. Charges that weren't tried can be lower, as the film itself can trap further carriers. A bond is any contact within 0.45 Å of the covalent radii's sum that no third atom bridges at over 80°. Formation energies have the Fermi level at the method's own valence edge, and exchange atoms with hcp Lu and hcp Hf. They leave out what the glass itself gained, where undoing the defect shows a gain. If the Lu held all the change, its formal valence would be the charge plus 4. An atom's spin or share is that in its Voronoi cell.", "charges_tried": ["0", "−1"], "site": "1 of 6", "place_angstrom": [1.39, 3.92, 6.67], "bonds_of_the_Hf_that_was_there_in_r2scan": "O at 2.03, O at 2.08, O at 2.09, O at 2.11, O at 2.11, O at 2.16 Å", "the_host_cells_atoms_by_number_of_bonds_in_r2scan": {"Hf": {"6": 14, "7": 14, "8": 8}, "O": {"2": 1, "3": 41, "4": 29, "5": 1}}, "structure_before_relaxing_made_from_the_r2scan_host": {"lattice_angstrom": [[10.566, 0.143, -0.157], [0.142, 10.863, -0.103], [-0.16, -0.101, 11.085]], "positions_angstrom": {"Hf1": [2.83, 9.88, 4.2], "Hf2": [1.1, 7.46, 5.82], "Hf3": [3.85, 0.9, 6.82], "Hf4": [7.63, 8.93, 0.02], "Hf5": [0.51, 0.97, 2.54], "Hf6": [5.43, 5.91, 0.82], "Hf7": [6.88, 2.79, 9.57], "Hf8": [0.2, 3.37, 9.79], "Hf9": [7.76, 5.95, 9.0], "Hf10": [4.7, 8.28, 9.58], "Hf11": [6.27, 1.46, 5.02], "Hf12": [2.4, 4.17, 1.29], "Hf13": [4.3, 10.54, 1.34], "Hf14": [9.91, 8.02, 3.05], "Hf15": [9.15, 10.54, 5.29], "Hf16": [3.37, 2.3, 9.87], "Hf17": [4.66, 7.24, 6.59], "Hf18": [7.89, 0.35, 2.36], "Hf19": [9.37, 0.56, 10.02], "Hf20": [6.86, 10.21, 8.13], "Hf21": [10.09, 8.23, 8.78], "Hf22": [8.76, 3.55, 6.16], "Hf23": [6.33, 8.5, 3.11], "Hf24": [0.06, 4.59, 3.46], "Hf25": [2.98, 2.38, 4.25], "Hf26": [1.3, 10.69, 7.79], "Hf27": [5.25, 2.62, 1.64], "Hf28": [8.43, 3.65, 1.19], "Hf29": [0.07, 6.25, 0.44], "Hf30": [7.87, 7.48, 5.91], "Hf31": [2.57, 5.91, 9.0], "Hf32": [5.49, 4.24, 6.86], "Hf33": [1.37, 9.25, 11.39], "Hf34": [6.95, 5.21, 3.91], "Hf35": [3.57, 5.76, 3.68], "O36": [3.37, 9.23, 10.92], "O37": [9.57, 8.49, 5.09], "O38": [4.22, 0.54, 4.81], "O39": [8.63, 4.25, 3.15], "O40": [2.27, 2.12, 6.36], "O41": [9.65, 5.28, 9.69], "O42": [1.65, 5.54, 2.61], "O43": [7.63, 1.1, 8.89], "O44": [7.4, 4.0, 7.93], "O45": [3.64, 5.94, 1.58], "O46": [0.39, 12.24, 8.94], "O47": [6.81, 3.52, 5.24], "O48": [5.11, 5.43, 5.17], "O49": [10.19, 3.73, 7.6], "O50": [8.99, 2.66, 10.37], "O51": [10.46, 3.65, 5.08], "O52": [4.62, 2.68, 5.79], "O53": [3.1, 7.26, 5.18], "O54": [4.35, 1.15, 11.2], "O55": [5.33, 8.9, 7.7], "O56": [0.48, 11.11, 0.58], "O57": [2.15, -0.59, 2.12], "O58": [1.9, 2.61, -0.04], "O59": [2.14, 3.74, 8.69], "O60": [1.23, 8.68, 4.12], "O61": [7.28, 10.46, 4.15], "O62": [7.04, 4.73, 10.56], "O63": [3.84, 1.41, 2.5], "O64": [6.16, 7.8, 1.01], "O65": [2.97, 0.69, 8.67], "O66": [1.38, 2.88, 2.81], "O67": [6.01, 9.84, 10.01], "O68": [10.43, 4.32, 0.96], "O69": [8.49, 10.78, 0.35], "O70": [8.93, 7.05, 7.67], "O71": [0.64, 8.7, 7.35], "O72": [0.51, 8.13, 1.46], "O73": [8.61, 9.6, 9.19], "O74": [5.5, 6.5, 3.01], "O75": [8.98, 7.48, 10.52], "O76": [10.68, 6.4, 4.44], "O77": [6.57, 1.85, 3.04], "O78": [4.28, 3.85, 0.23], "O79": [2.4, 4.37, 4.91], "O80": [1.57, 5.08, 10.73], "O81": [3.95, 5.31, 7.51], "O82": [3.97, 3.81, 2.96], "O83": [7.83, 7.12, 3.82], "O84": [8.25, 5.44, 5.61], "O85": [5.99, 8.08, 5.23], "O86": [9.84, 10.76, 3.3], "O87": [0.06, 11.17, 6.43], "O88": [6.11, -0.6, 1.78], "O89": [9.62, 6.34, 2.04], "O90": [6.39, 6.3, 7.3], "O91": [4.21, 6.37, 10.19], "O92": [3.28, 7.69, 8.19], "O93": [6.61, 7.43, 9.67], "O94": [6.91, 2.36, 0.45], "O95": [5.85, 0.65, 6.95], "O96": [9.22, 1.97, 2.02], "O97": [1.09, 7.4, 10.07], "O98": [8.2, 1.56, 5.74], "O99": [6.47, 4.42, 1.95], "O100": [8.0, 9.49, 6.66], "O101": [0.52, 9.84, 9.56], "O102": [8.29, 8.94, 2.13], "O103": [1.32, 5.94, 7.26], "O104": [1.69, 0.76, 4.18], "O105": [2.78, 10.13, 6.31], "O106": [4.37, 9.18, 3.05], "O107": [5.03, 2.86, 8.65], "Lu108": [1.39, 3.92, 6.67]}}, "gap_in_hse06_ev": 5.63, "gap_in_r2scan_ev": 4.49, "levels": [{"charges": "0/−1", "above_valence_edge_in_hse06_ev": 0.94, "below_conduction_edge_in_hse06_ev": 4.69, "above_valence_edge_in_r2scan_ev": 0.15, "notes_on_hse06": ["Here the spin changes on the atoms beside the Lu, and hardly on the Lu itself."]}], "vertical_levels": [{"from_charge": "0", "to_charge": "−1", "above_valence_edge_in_hse06_ev": 2.68, "below_conduction_edge_in_hse06_ev": 2.95}], "states_in_hse06": [{"charge": "0", "unpaired_electrons": 1, "carriers": "on or beside the defect", "lowest_of_the_charges_tried_at_fermi_levels": "below 0.94 eV", "formation_energy_in_r2scan_ev": 2.72, "bonds_of_the_added_Lu": "O at 2.17, O at 2.20, O at 2.21, O at 2.22, O at 2.22, O at 2.26, O at 2.91 Å", "atoms_with_most_spin": [{"atom": "O40", "spin": 0.54, "from_the_added_atom_angstrom": 2.3, "bonds": "Hf at 2.06, Hf at 2.17, Lu at 2.26 Å"}, {"atom": "O52", "spin": 0.41, "from_the_added_atom_angstrom": 3.5, "bonds": "Hf at 2.15, Hf at 2.27, Hf at 2.33, Hf at 2.34 Å"}], "other_minima": [{"uncorrected_energy_over_this_in_hse06_ev": -0.13, "unpaired_electrons": 1, "carriers": "some trapped elsewhere in the film"}, {"uncorrected_energy_over_this_in_hse06_ev": 0.2, "unpaired_electrons": 1}], "unpaired_electrons_tried_in_either_method": [1], "starts": {"HSE06": 4, "r²SCAN": 9}, "largest_force_ev_per_angstrom": 0.041, "relaxed_positions_of_atoms_that_moved_over_0.15_angstrom": {"Hf3": [3.91, 0.67, 6.8], "O40": [2.53, 2.11, 6.27], "O103": [1.25, 6.11, 7.37]}}, {"charge": "−1", "unpaired_electrons": 0, "lowest_of_the_charges_tried_at_fermi_levels": "above 0.94 eV", "formation_energy_in_r2scan_ev": 2.87, "correction_included_in_hse06_ev": 0.11, "bonds_of_the_added_Lu": "O at 2.14, O at 2.17, O at 2.21, O at 2.22, O at 2.23, O at 2.25 Å", "unpaired_electrons_tried_in_either_method": [0], "starts": {"HSE06": 2, "r²SCAN": 8}, "largest_force_ev_per_angstrom": 0.031, "relaxed_positions_of_atoms_that_moved_over_0.15_angstrom": {"O103": [1.27, 6.09, 7.38]}}]}